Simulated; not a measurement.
{"formula": "Sm3TiSb5", "space_group": "P6_3/mcm", "property": "Bader charges", "method": {"name": "r²SCAN+rVV10, with Bader's analysis of the density", "program": "our DFT code", "known_error": "In our tests on ten compounds of lanthanides with 4f in the core, our DFT code's charge on the lanthanide was 0.03 to 0.08 e higher than VASP's, and no other element's differed by more."}, "notes": ["Sites are numbered by element in the order of the structure's list, and are given only where an element's atoms differ by 0.05 e or more.", "A Bader charge is not an oxidation state: in a salt it's usually smaller, and in an alloy it also counts how the atoms share the space.", "Our own script averages the atoms' charges, and gives any maximum of the density on a bond between two like atoms of a non-metal or metalloid to those atoms.", "Electrons between the atoms, as in an electride, count as an atom's unless the density has a maximum there.", "The values leave out spin–orbit coupling.", "The remaining notes are on the crystal's structure and ground state.", "Sm is calculated as trivalent, with its 4f electrons held in the core, so their moment and levels are left out. Its PAW file is pslibrary's, regenerated with an added f projector that was set by agreement with VASP.", "The ground state's values with spin–orbit coupling are our DFT code's without it, plus the changes that VASP finds in r²SCAN, since our DFT code can't add it with our PAW files that hold 4f electrons in the core."], "structure": {"cell": {"a": 9.327, "c": 6.162}, "sites": [["Sm", "6g", 0.3821, 0, 0.25], ["Ti", "2b", 0, 0, 0], ["Sb", "4d", "1/3", "2/3", 0], ["Sb", "6g", 0.7447, 0, 0.25]], "relaxed_in": "r²SCAN+rVV10", "starting_structure": "a measured one from the Crystallography Open Database"}, "values": {"mean_charges_e": {"Sm": 1.5, "Ti": 1.22, "Sb": -1.15}, "charges_of_unlike_sites_e": {"Sb1": -0.98, "Sb2": -1.26}, "mean_basin_volumes_Å3": {"Sm": 19.6, "Ti": 12.0, "Sb": 32.3}}, "ground_state": {"method": "r²SCAN+rVV10", "program": "our DFT code", "energy_above_hull_meV_per_atom": 44, "magnetic_order_without_4f_moments": "none"}, "run_times": {"this_property": ["Our DFT code, r²SCAN+rVV10 single point with Bader charges (18 atoms, 216 k-points): 30 s on 16 vCPUs (AMD EPYC)."]}}